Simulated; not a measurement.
{"formula": "Mg4Mo2O9", "space_group": "C2/c", "property": "magnetic ground state among collinear orders", "method": {"name": "r²SCAN+U (U = 2.7 eV on Mo)", "program": "dft", "known_error": "On oxides and halides with a U in our tests, it told rightly whether a magnet has a net moment or is an antiferromagnet in 158 of 184, missed measured ordered moments by 0.3 μB on average, and gave an order to 10 of 11 that really have none. Its competing phases and elements may have used one too. Put on one zero, their energies agreed within 0.13 meV per atom in nine of ten, but about one magnetic run in fifty ended in another state."}, "notes": ["The moments are spins alone, and a site's is that within a sphere whose radius is about 0.4 of its atom's shortest bond. That holds only a third to three quarters of a 4d or 5d ion's spin.", "A label such as O2 counts that element's sites, in the structure's order.", "The gap in r²SCAN+U may be too narrow, but a U on Mo or W can also open a gap in a crystal that is really a metal.", "A U can give moments to a compound with one d electron that really has none, as it does the metal SrVO₃, and VO₂, whose ions really pair."], "caution": "Some of these results are doubtful; see the notes after them.", "values": {"magnetic_order": "ferromagnetic", "kind_of_order_is_decided_in_this_method": true, "net_moment_μB_per_formula_unit": 2.0, "magnetisation_T": 0.15, "site_moments_μB": {"Mo": 0.49, "O2": 0.05, "O4": 0.04, "O5": -0.04}, "list_of_orders": [{"order": "parallel spins", "energy_meV_per_magnetic_atom": 0}, {"order": "spins opposed in none of the Mo–Mo pairs at 2.96 Å, none at 4.02 Å, none at 5.13 Å and all at 5.14 Å", "energy_meV_per_magnetic_atom": 0.8}, {"order": "spins opposed in none of the Mo–Mo pairs at 2.96 Å, none at 4.02 Å, half at 5.13 Å and 3/4 at 5.14 Å", "energy_meV_per_magnetic_atom": 1.1}, {"order": "spins opposed in none of the Mo–Mo pairs at 2.96 Å, none at 4.02 Å, all at 5.13 Å and half at 5.14 Å", "energy_meV_per_magnetic_atom": 1.3}, {"order": "spins opposed in all of the Mo–Mo pairs at 2.96 Å, none at 4.02 Å, none at 5.13 Å and none at 5.14 Å", "energy_meV_per_magnetic_atom": 5.6}]}, "structure": {"cell": {"a": 8.921, "b": 5.126, "c": 13.959, "beta": 90.92}, "sites": [["Mg", "8f", 0.1617, 0.0063, 0.4821], ["Mg", "8f", 0.1657, 0.0009, 0.6895], ["Mo", "8f", 0.0011, 0.4944, 0.644], ["O", "4e", 0, 0.7945, 0.25], ["O", "8f", 0.0233, 0.1686, 0.082], ["O", "8f", 0.1429, 0.3561, 0.2488], ["O", "8f", 0.1661, 0.3187, 0.5863], ["O", "8f", 0.1669, 0.3619, 0.9134]], "relaxed_in": "r²SCAN+U (U = 2.7 eV on Mo)", "starting_structure": "a calculated one from the Alexandria database"}, "ground_state": {"method": "r²SCAN+U", "program": "dft", "energy_above_hull_meV_per_atom": 41}, "notes_on_the_results": {"notes": ["By their coarse meshes of k-points, the list's energies can be several meV off.", "This is the lowest state found from 14 collinear starts. The list's distances and energies, per Mo, are from rougher runs with fewer k-points, on the structure relaxed from parallel spins. With the full k-points, and relaxed only where that promised a gain, the best other state lies 0.8 meV per Mo higher. The list leaves out further states, from +3.2 up.", "The electrons with a U may settle in several states, and this is the lowest that a search found in this cell.", "A U works against bonds between atoms of Mo or W, and favours moments in their place: in our tests with r²SCAN, it removed the pairs of MoO₂'s measured structure, and took the real La₂Mo₂O₇ from 9 to 67 meV per atom above the hull. Here such atoms have moments and lie near enough to bond, so those moments, the structure and any gap may be false, and the crystal may seem more stable than it is."]}}